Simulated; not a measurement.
{"formula": "SrAgScTe3", "space_group": "Cmcm", "property": "effective masses", "method": {"name": "r²SCAN+rVV10 without spin–orbit coupling or phonons, as the bare bands' conductivity masses, averaged over each edge's carriers at 300 K", "program": "The DFT code and BoltzTraP2 26.3.1", "known_error": "In our tests against HSE06 with spin–orbit coupling, r²SCAN's mean masses were 8% off for the electrons of 12 semiconductors and 13% off for the holes of nine, which were mostly too light."}, "notes": ["A carrier's mass is the harmonic mean over directions.", "The distance to the next band is the least at one k-point, among the states within 0.1 eV of the edge.", "Spin–orbit coupling on its heavy atoms can change the masses markedly.", "Coordinates of k are in the reciprocal axes of the conventional cell.", "The remaining notes are on the crystal's structure and ground state.", "r²SCAN+rVV10 puts Cu's and Ag's filled d levels too high, so such a compound's gap is typically 0.6 to 1.1 eV too narrow, and can close.", "With spin–orbit coupling a gap in r²SCAN+rVV10 is usually too narrow, so it needn't be nearer the real one than the gap without."], "caution": "The crystal's structure or ground state is in some doubt; see the notes after the results.", "values": {"electron_mass_mₑ": 0.76, "electron_masses_by_direction_mₑ": {"along a": 0.36, "along b": 1.5, "along c": 1.9}, "electron_density_of_states_mass_mₑ": 0.92, "effective_density_of_conduction_states_at_300_K_per_cm3": 2.2e+19, "conduction_bottom_at": "zone-boundary point k = (0, 1, 0)", "distance_to_the_next_conduction_band_eV": 0.02, "hole_mass_mₑ": 0.39, "hole_masses_by_direction_mₑ": {"along a": 0.19, "along c": 0.67, "along b": 1.0}, "hole_density_of_states_mass_mₑ": 0.48, "effective_density_of_valence_states_at_300_K_per_cm3": 8.3e+18, "valence_top_at": "Γ", "distance_to_the_next_valence_band_eV": 0.04}, "structure": {"cell": {"a": 4.32, "b": 14.438, "c": 11.081}, "sites": [["Ag", "4c", 0, 0.4674, 0.25], ["Sr", "4c", 0, 0.7619, 0.25], ["Sc", "4a", 0, 0, 0], ["Te", "4c", 0, 0.0862, 0.25], ["Te", "8f", 0, 0.3611, 0.0456]], "relaxed_in": "r²SCAN+rVV10", "starting_structure": "a calculated one from the Alexandria database"}, "ground_state": {"method": "r²SCAN+rVV10", "program": "dft", "energy_above_hull_meV_per_atom": 36, "magnetic_order": "none"}, "notes_on_the_results": {"notes": ["The remaining notes are on the crystal's structure and ground state.", "The crystal lies 36 meV per atom above another structure of this formula, one from OQMD in space group Pnma."]}, "run_times": {"this_property": ["r²SCAN+rVV10 single point with band energies, 6 runs (12 atoms, 80 k-points): from 12 s (bands at 157 k-points) to 89 s (bands at 320 k-points) on 16 vCPUs (Intel Xeon), summing to 3.3 min.", "BoltzTraP2, band interpolation and Boltzmann transport (12 atoms, 5 bands, 543 irreducible k-points): 9 s on 4 vCPUs (AMD EPYC).", "Together these used 53 vCPU-minutes."]}}